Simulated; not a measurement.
{"formula": "NaBrCl3", "space_group": "P1", "property": "relaxed structure and formation energy", "method": {"name": "r²SCAN+rVV10", "program": "dft"}, "notes": ["The hull is built from a list of measured and predicted phases of these elements, in the same method. Most of those were relaxed by a learned potential and then loosely by DFT, which in a few left the potential's cell as it was.", "A label such as Na1 counts that element's sites, in the structure's order.", "The formation energy is relative to bcc Na, solid Br₂ and Cl₂ molecules.", "The gap of a halide in r²SCAN+rVV10 is typically 25 to 35% too narrow, by our tests."], "caution": "Some of these results are doubtful; see the notes after them.", "values": {"formation_energy_eV_per_atom": -0.882, "energy_above_hull_meV_per_atom": 71, "cohesive_energy_eV_per_atom": 2.19, "band_gap_eV": 2.28, "gap_is_direct": false, "least_direct_gap_eV": 2.32, "density_g_per_cm3": 2.53, "volume_Å3_per_atom": 27.46, "magnetic_order": "none", "dimensions_of_bonding": 3, "is_polar": true, "nearest_neighbours_Å": {"Cl–Cl": 2.08, "Br–Cl": 2.22, "Na–Cl": 2.72}, "neighbours": {"Na1": "6 Cl (4 at 2.78 to 2.89 and 2 at 3.28 to 3.37 Å) and 1 Br at 3.22 Å [1 more Cl at 3.75 Å]", "Na2": "5 Cl at 2.72 to 3.01 Å and 1 Br at 3.15 Å", "Br1": "2 Cl at 2.22 and 2.69 Å (171° apart) and 2 Na at 3.15 and 3.22 Å", "Br2": "3 Cl (1 at 2.36, 1 at 2.47 and 1 at 2.81 Å, the nearest two 175° apart)", "Cl1": "1 Cl at 2.08 Å and 2 Na at 2.86 and 2.89 Å", "Cl2": "1 Cl at 2.08 Å, 1 Br at 2.81 Å (Cl–Cl–Br 179°) and 1 Na at 3.37 Å", "Cl3": "1 Br at 2.47 Å and 3 Na (1 at 2.77, 1 at 2.78 and 1 at 3.28 Å)", "Cl4": "1 Br at 2.22 Å", "Cl5": "1 Br at 2.36 Å and 2 Na at 2.83 and 2.88 Å", "Cl6": "1 Br at 2.69 Å and 3 Na (1 at 2.72, 1 at 2.80 and 1 at 3.01 Å)"}, "lowest_mixture_of_other_formulas": [{"formula": "BrCl", "space_group": "Cmcm", "share_of_atoms": 0.4, "formation_energy_eV_per_atom": -0.132, "structure_is_from": "the Materials Project"}, {"formula": "NaCl", "space_group": "Fm-3m", "share_of_atoms": 0.4, "formation_energy_eV_per_atom": -2.147, "structure_is_from": "the Materials Project"}, {"formula": "Cl2", "space_group": "Cmce", "share_of_atoms": 0.2, "formation_energy_eV_per_atom": -0.207, "structure_is_from": "the Materials Project"}], "energy_above_that_mixture_meV_per_atom": 71}, "structure": {"cell": {"a": 5.095, "b": 7.26, "c": 7.753, "alpha": 100.03, "beta": 89.56, "gamma": 103.38}, "sites": [["Na", "1a", 0, 0, 0], ["Na", "1a", 0.4514, 0.8828, 0.4909], ["Br", "1a", 0.4023, 0.2385, 0.3227], ["Br", "1a", 0.8298, 0.4092, 0.7508], ["Cl", "1a", 0.2537, 0.7367, 0.138], ["Cl", "1a", 0.499, 0.5998, 0.9718], ["Cl", "1a", 0.592, 0.0968, 0.8235], ["Cl", "1a", 0.8002, 0.4218, 0.2744], ["Cl", "1a", 1.0238, 0.7185, 0.692], ["Cl", "1a", 0.9503, 0.9707, 0.355]], "relaxed_in": "r²SCAN+rVV10", "before_relaxation": {"source": "a calculated one from the Open Quantum Materials Database", "space_group": "P1", "cell": {"a": 4.895, "b": 7.407, "c": 8.229, "alpha": 97.49, "beta": 90.87, "gamma": 100.64}, "sites": [["Na", "1a", 0, 0, 0], ["Na", "1a", 0.4392, 0.7883, 0.4979], ["Br", "1a", 0.3685, 0.1688, 0.3017], ["Br", "1a", 0.7406, 0.3414, 0.7203], ["Cl", "1a", 0.2042, 0.6854, 0.1146], ["Cl", "1a", 0.4183, 0.5389, 0.9426], ["Cl", "1a", 0.5371, 0.0312, 0.8068], ["Cl", "1a", 0.7491, 0.367, 0.2413], ["Cl", "1a", 0.9102, 0.6349, 0.6458], ["Cl", "1a", 0.9439, 0.9074, 0.3496]]}}, "notes_on_the_results": {"notes": ["DFT reaches this structure both by itself and after a learned potential has taken the relaxation's first steps. No distortion of lower symmetry was looked for, except any that an order of spins or orbitals brings, so the crystal may be unstable against one.", "The crystal's relaxation moved far from the starting structure.", "Through its 6 Cl, Na1 shares edges with 2 Na and 1 Br, and corners with 4 Na (Na–Cl–Na 114 to 120°) and 3 Br. Through its 5 Cl, Na2 shares edges with 2 Na, and corners with 4 Na (Na–Cl–Na 115 to 125°) and 4 Br. Through its 2 Cl, Br1 shares corners with 3 Na. Through its 3 Cl, Br2 shares an edge with 1 Na, and corners with 4 Na.", "No moments survive from a start with parallel spins.", "The band gap is indirect, from the zone-boundary point k = (0.5, 0, 0) to a point near k = (0.15, 0.33, −0.15). The least direct gap lies at the zone-boundary point k = (0.5, 0, −0.5). Here k is in the reciprocal axes of the conventional cell."], "on_the_method": {"known_error": "On compounds with a large volume per atom in our tests, it missed measured formation enthalpies by 0.06 eV per atom and volumes by 1.7% on average. Its competing phases and elements may have used any of our builds. Put on one zero, their energies agreed within 0.13 meV per atom in nine of ten, but about one magnetic run in fifty ended in another state."}}, "run_times": {"relaxation_and_ground_state": ["The learned potential PET-MAD, first guess at the structure, which DFT may not use (10 atoms): 10 s on 4 vCPUs (Intel Xeon).", "r²SCAN+rVV10 single point, 3 runs (10 atoms): from 6 s (36 k-points, spin-polarised) to 13 s (160 k-points) on 16 vCPUs (Intel Xeon), summing to 29 s.", "r²SCAN+rVV10 relaxation, 5 runs (10 atoms): from 4 s (40 k-points, 2 steps) to 39 s (36 k-points, 15 steps) on 16 vCPUs (Intel Xeon), summing to 93 s.", "r²SCAN+rVV10 single point with band energies, 3 runs (10 atoms, 40 k-points): from 8 s (bands at 45 k-points) to 14 s (bands at 141 k-points) on 16 vCPUs (Intel Xeon), summing to 35 s.", "Together these used 43 vCPU-minutes."]}}